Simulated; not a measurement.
{"formula": "AgCo3(HPO4)2(PO4)", "space_group": "C2/c", "property": "effective masses", "method": {"name": "r²SCAN+U without spin–orbit coupling or phonons, as the bare bands' conductivity masses, averaged over each edge's carriers at 300 K", "program": "The DFT code and BoltzTraP2 26.3.1"}, "notes": ["A carrier's mass is the harmonic mean over directions.", "The distance to the next band is the least at one k-point, among the states within 0.1 eV of the edge.", "The masses are averaged over magnetic domains.", "A density-of-states mass is that of one band with both spins which would hold as many carriers.", "The moments are held in their order, which a real crystal may have lost at 300 K. Another order, even of nearly the same energy, can halve or double a heavy mass.", "Values are capped at 50 mₑ. A heavier mass is only rough, and the interpolation's noise can make it far too light.", "These masses can depend strongly on the U, and with the same U two codes differed by a quarter in one of our tests. Real carriers in such a crystal may hop as small polarons, which are left out.", "Coordinates of k are in the reciprocal axes of the conventional cell.", "The remaining notes are on the crystal's structure and ground state.", "In our tests on oxides, the gap in r²SCAN with a U missed measured ones by 0.5 eV on average, and was about as often too wide as too narrow.", "r²SCAN+U can choose the wrong magnetic order, or give one to a crystal that really has none."], "caution": "Some of these results are doubtful; see the notes after them.", "values": {"electron_mass_mₑ": "over 50", "electron_masses_by_direction_mₑ": {"along c": 36, "normal to the bc plane": "over 50", "along b": "over 50"}, "electron_density_of_states_mass_mₑ": 21, "effective_density_of_conduction_states_at_300_K_per_cm3": 2.4e+21, "conduction_bottom_at": "zone-boundary point k = (0.5, 0.5, −0.5)", "distance_to_the_next_conduction_band_of_its_spin_eV": 0.0, "distance_to_the_conduction_bottom_of_the_other_spin_eV": 0.12, "hole_mass_mₑ": 10, "hole_masses_by_direction_mₑ": {"at 20° from [10−1]": 7.2, "along b": 12, "at 15° from [101]": 14}, "hole_density_of_states_mass_mₑ": 7.7, "effective_density_of_valence_states_at_300_K_per_cm3": 5.4e+20, "valence_top_at": "zone-boundary point k = (0, 1, 0)", "distance_to_the_next_valence_band_of_its_spin_eV": 0.02, "distance_to_the_valence_top_of_the_other_spin_eV": 0.02}, "structure": {"cell": {"a": 11.969, "b": 12.201, "c": 6.513, "beta": 114.28}, "sites": [["Ag", "4e", 0, 0.0415, 0.25], ["Co", "4e", 0, 0.7221, 0.25], ["Co", "8f", 0.2118, 0.1634, 0.6217], ["H", "8f", 0.1171, 0.4905, 0.8107], ["P", "4e", 0, 0.3191, 0.25], ["P", "8f", 0.2195, 0.1122, 0.1107], ["O", "8f", 0.0354, 0.2451, 0.4625], ["O", "8f", 0.1076, 0.3934, 0.2678], ["O", "8f", 0.1405, 0.4072, 0.8438], ["O", "8f", 0.1564, 0.1727, 0.8867], ["O", "8f", 0.161, 0, 0.1028], ["O", "8f", 0.2162, 0.1802, 0.3046]], "relaxed_in": "r²SCAN+U (U = 2.3 eV on Co)", "starting_structure": "a measured one from the Crystallography Open Database"}, "ground_state": {"method": "r²SCAN+U", "program": "dft", "energy_above_hull_meV_per_atom": 0, "magnetic_order": "ferrimagnetic", "kind_of_order_is_decided_in_this_method": false}, "notes_on_the_results": {"notes": ["Electrons, whose edge lies at the zone-boundary point k = (0.5, 0.5, −0.5): 36.3 mₑ along c, 800 normal to the bc plane and 1400 along b, with a harmonic mean of 100. Their density-of-states mass, that of one band with both spins which would hold as many carriers as all their valleys do, is 20.8 mₑ. Two bands of one spin meet at the edge, to within 5 meV. The other spin's edge lies about 0.12 eV higher.", "HSE06 puts the conduction bottom at Γ, so the electrons' masses may differ from these.", "The remaining notes are on the crystal's structure and ground state.", "The magnetic order is undecided, since the lowest states are too close to rank with confidence."], "on_the_method": {"known_error": "We have no test on magnets or on bands as narrow as its electrons' and holes', whose masses depend strongly on the functional and the U, and whose real carriers often hop as small polarons."}}, "run_times": {"this_property": ["r²SCAN+U single point with band energies, 8 runs (42 atoms, 96 k-points, spin-polarised): from 1.8 min (bands at 1 k-point) to 3.9 min (bands at 160 k-points) on 16 vCPUs (AMD EPYC), summing to 25 min.", "BoltzTraP2, band interpolation and Boltzmann transport (42 atoms, 18 bands, 323 irreducible k-points): 5 s on 4 vCPUs (AMD EPYC).", "Together these used 6.8 vCPU-hours."]}}